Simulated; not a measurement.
{"formula": "Cu6FeSnS8", "space_group": "F-43m", "property": "band gap", "method": {"name": "HSE06, without phonons or spin–orbit coupling", "program": "dft", "known_error": "In our tests HSE06 and r²SCAN disagreed on which magnets are half-metals, as on Co₂MnSi and Co₂FeSi, and we have no test of one spin's gap against measurement."}, "notes": ["HSE06 exaggerates a metal's splitting of the spins, and can make a half-metal of one that really has no such gap, or no moments.", "The calculation keeps the crystal's symmetry, so it could miss a gap that needs orbitals or charges to order, or atoms to pair.", "The remaining notes are on the crystal's structure and ground state.", "Without a U, r²SCAN can turn an insulating sulfide or selenide with moments into a metal, as r²SCAN did GaV₄S₈ in our tests, though most such metals had no gap in HSE06 either.", "r²SCAN can give a metal moments that are too large, or that the real one lacks, and can choose the wrong order."], "values": {"band_gap_eV": 0.0, "gap_of_one_spin_eV": 1.76}, "structure": {"cell": {"a": 10.567}, "sites": [["Cu", "24f", 0.2439, 0, 0], ["Fe", "4c", 0.25, 0.25, 0.25], ["Sn", "4d", 0.75, 0.75, 0.75], ["S", "16e", 0.1263, 0.1263, 0.1263], ["S", "16e", 0.6182, 0.6182, 0.6182]], "relaxed_in": "r²SCAN", "starting_structure": "a calculated one, made by putting other elements into a structure from the Materials Project or the Crystallography Open Database and relaxing it with the learned potential PET-OMat"}, "ground_state": {"method": "r²SCAN", "program": "dft", "energy_above_hull_meV_per_atom": 12, "band_gap_eV": 0.0, "band_gap_with_spin_orbit_eV": 0.0, "magnetic_order": "ferromagnetic"}, "notes_on_the_results": {"notes": ["It is a half-metal in HSE06: the minority spin has a gap of 1.76 eV, with the Fermi level about 0.3 eV above the gap's lower edge.", "In r²SCAN it isn't a half-metal."]}, "run_times": {"this_property": ["HSE06 single point with band energies (16 atoms, 4×4×4 k-mesh, bands at 4 k-points, spin-polarised): 2.4 min on 16 vCPUs (Intel Xeon).", "HSE06 single point with band energies (16 atoms, 4×4×4 k-mesh, bands at 4 k-points, spin-polarised): 66 s on 32 vCPUs (AMD EPYC).", "PBEsol+U single point, 4 runs (16 atoms, 2×2×2 k-mesh, spin-polarised): 3 to 10 s each on 4 vCPUs (Intel Xeon), summing to 22 s.", "PBEsol+U search for the lowest filling of the orbitals (16 atoms, 2×2×2 k-mesh, spin-polarised, light settings): 47 s on 4 vCPUs (AMD EPYC 9R45).", "Together these used 78 vCPU-minutes."]}}